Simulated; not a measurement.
{"formula": "MgAu4Zn5", "space_group": "C2/m", "property": "Bader charges", "method": {"name": "r²SCAN, with Bader's analysis of the density", "program": "our DFT code", "known_error": "In our tests on over 100 crystals, our DFT code's and VASP's mean charges of an element differed by 0.01 e in the median, and by about 0.3 e at most, in perchlorates, where our DFT code's match a calculation with all the electrons."}, "notes": ["Sites are numbered by element in the order of the structure's list, and are given only where an element's atoms differ by 0.05 e or more.", "A Bader charge is not an oxidation state: in a salt it's usually smaller, and in an alloy it also counts how the atoms share the space.", "Our own script averages the atoms' charges, and gives any maximum of the density on a bond between two like atoms of a non-metal or metalloid to those atoms.", "Electrons between the atoms, as in an electride, count as an atom's unless the density has a maximum there.", "The values leave out spin–orbit coupling."], "values": {"mean_charges_e": {"Mg": 1.63, "Au": -0.93, "Zn": 0.42}, "charges_of_unlike_sites_e": {"Au1": -0.81, "Au2": -1.04, "Zn1": 0.2, "Zn2": 0.52, "Zn3": 0.42}, "mean_basin_volumes_Å3": {"Mg": 5.7, "Au": 22.4, "Zn": 12.9}}, "structure": {"cell": {"a": 13.349, "b": 4.42, "c": 5.583, "beta": 104.25}, "sites": [["Mg", "2a", 0, 0, 0], ["Au", "4i", 0.2035, 0, 0.3304], ["Au", "4i", 0.4043, 0, 0.1926], ["Zn", "2c", 0, 0, 0.5], ["Zn", "4i", 0.2124, 0, 0.8413], ["Zn", "4i", 0.3983, 0, 0.6747]], "relaxed_in": "r²SCAN", "starting_structure": "a calculated one from the Alexandria database"}, "ground_state": {"method": "r²SCAN", "program": "our DFT code", "energy_above_hull_meV_per_atom": 29, "magnetic_order": "none"}, "run_times": {"this_property": ["Our DFT code, r²SCAN single point with Bader charges (10 atoms, 588 k-points): 20 s on 16 vCPUs (AMD EPYC)."]}}